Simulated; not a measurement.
{"formula": "Ca2VO4", "space_group": "P2_1/c", "property": "band gap", "method": {"name": "HSE06, without phonons or spin–orbit coupling", "program": "dft", "known_error": "In our tests on seven magnetic oxides of Ti or V, HSE06's gap was 0.9 to 2.2 eV wider than the measured one."}, "notes": ["Excitations within a partly filled d shell can absorb light far below this gap.", "Coordinates of k are in the reciprocal axes of the conventional cell.", "The remaining notes are on the crystal's structure and ground state.", "r²SCAN+U can choose the wrong magnetic order, or give one to a crystal that really has none.", "A U can give moments to a compound with one d electron that really has none, as it does the metal SrVO₃, and VO₂, whose ions really pair."], "caution": "The crystal's structure or ground state is in some doubt; see the notes after the results.", "structure": {"cell": {"a": 5.655, "b": 6.878, "c": 10.428, "beta": 114.37}, "sites": [["Ca", "4e", 0.0054, 0.0079, 0.2102], ["Ca", "4e", 0.271, 0.6406, 0.0576], ["V", "4e", 0.3741, 0.2049, 0.0847], ["O", "4e", 0.1412, 0.1639, 0.6356], ["O", "4e", 0.2601, 0.5287, 0.5352], ["O", "4e", 0.2974, 0.15, 0.4254], ["O", "4e", 0.3053, 0.7412, 0.286]], "relaxed_in": "r²SCAN+U (U = 1 eV on V)", "starting_structure": "a guess, made by putting other elements into another crystal's structure, and relaxing or resizing it with learned potentials"}, "values": {"band_gap_eV": 2.81, "gap_type": "indirect", "valence_top_at": "zone-boundary point k = (0, 0.5, 0)", "conduction_bottom_at": "Γ", "least_direct_gap_eV": 2.87, "least_direct_gap_at": "zone-boundary point k = (0, 0, 0.5)", "sizes_of_the_largest_moments_within_atomic_spheres_μB": {"V": 0.69}}, "ground_state": {"method": "r²SCAN+U", "program": "dft", "energy_above_hull_meV_per_atom": 45, "band_gap_eV": 1.22, "magnetic_order": "antiferromagnetic"}, "notes_on_the_results": {"notes": ["The remaining notes are on the crystal's structure and ground state.", "Another structure of this formula, one built by analogy with a form of Ca₂MnO₄, in space group I4_1/acd, lies 33 meV per atom below the crystal."]}, "run_times": {"this_property": ["HSE06 single point with band energies (28 atoms, 24 k-points, bands at 4 k-points, spin-polarised): 1.7 min on 16 vCPUs (AMD EPYC)."]}}